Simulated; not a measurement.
{"formula": "LiAsO3", "space_group": "C2/c", "property": "spin–orbit splittings at the band edges", "method": {"name": "r²SCAN with spin–orbit coupling", "program": "dft", "known_error": "In our tests on 11 semiconductors with no atom heavier than tellurium, r²SCAN's split-off energies were typically 5% under the measured ones (in Carrier and Wei, arXiv:cond-mat/0403409), while its gaps are usually too narrow, and its spin splittings have had only one test against measurement (Sakano et al., arXiv:1205.3005)."}, "notes": ["The bands, and so the gap, were made self-consistent with spin–orbit coupling, with no atom moved.", "The crystal has an inversion, which with time reversal keeps every level twofold, so no band's spins are split.", "Coordinates of k are in the reciprocal axes of the conventional cell.", "The remaining notes are on the crystal's structure and ground state.", "A real form can lie above another if it is made at high pressure or temperature. DFT can also misrank two forms, as r²SCAN puts rutile above anatase, and hcp Co above bcc.", "The gap in r²SCAN is typically 20 to 30% too narrow, by our tests."], "caution": "The crystal's structure or ground state is in some doubt; see the notes after the results.", "structure": {"cell": {"a": 10.147, "b": 9.326, "c": 5.224, "beta": 110.26}, "sites": [["Li", "4e", 0, 0.105, 0.25], ["Li", "4e", 0, 0.7872, 0.25], ["As", "8f", 0.2081, 0.4043, 0.2366], ["O", "8f", 0.1282, 0.2519, 0.126], ["O", "8f", 0.1195, 0.084, 0.6412], ["O", "8f", 0.1385, 0.4653, 0.4814]], "relaxed_in": "r²SCAN", "starting_structure": "a measured one from the Crystallography Open Database"}, "values": {"r²SCAN_gap_without_the_coupling_eV": 4.07, "r²SCAN_gap_with_the_coupling_eV": 4.07, "valence_top_at": "near k = (0.75, 0, −0.08)", "conduction_bottom_at": "Γ", "valence_spin_splitting_meV": 0, "valence_spin_splitting_coefficient_α_eV_Å": 0, "conduction_spin_splitting_meV": 0, "conduction_spin_splitting_coefficient_α_eV_Å": 0}, "ground_state": {"method": "r²SCAN", "program": "dft", "energy_above_hull_meV_per_atom": 27, "magnetic_order": "none"}, "notes_on_the_results": {"notes": ["Without the coupling, neither edge is a threefold level that lies clear of the other bands, so no split-off energy is given.", "The remaining notes are on the crystal's structure and ground state.", "The crystal lies 27 meV per atom above another structure of this formula, a measured one (COD 1529820) in space group R-3."]}, "run_times": {"this_property": ["r²SCAN+SOC single point with band energies (20 atoms, 40 k-points, with a search for the band edges over many further k-points): 12 s on 16 vCPUs (AMD EPYC)."]}}